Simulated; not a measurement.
{"formula": "Sc4Nb2Sn3N3", "space_group": "C2/c", "property": "orbital make-up of the electronic states", "method": {"name": "r²SCAN, with Löwdin's projections of the states", "program": "our DFT code", "known_error": "In our tests on 61 crystals, our DFT code and VASP agreed within 0.05 eV on a centre and 1 point on a share nine times in ten, but another choice of orbitals often changes a share by 10 to 60% of itself, and typically moves a centre by 0.1 eV, or by 0.3 for an early metal's d and 0.7 for a metal's p."}, "notes": ["Our DFT code projects the states on free atoms' orbitals, made orthogonal by Löwdin's method, and our own script averages over energy, so counts and shares are approximate.", "A shell's centre is the mean energy of the middle 80% of its filled states, over all its element's atoms, and its marks are the means around their 10% and 90% points. Its count includes its share of the bonds, so a formally empty shell has one too.", "What a shell has below the lowest energy that is counted, as in the 2s bands of N, O and F, is left out, so its count can be short.", "Energies are from the Fermi level, and states are counted down to −12 eV, or −17 for Sn 5s. A shell may have gaps between its marks, so its centre is a mean and needn't be a level. Weight in a distant band can pull a mark far out, and the centre too.", "Densities of states are of both spins, and are converged to about 5%, except beside narrow peaks and in dips. Those at the Fermi level are averaged over about 0.1 eV, so beside a steep edge they take in its tail.", "The rest of the states lies in shells that aren't named, such as most elements' outer s, or in no orbital, as between the atoms. Most metals' empty p shells aren't projected on, so their neighbours' counts and shares take in part of that weight.", "The d shell of Sc is wide enough to take in part of the neighbours' states, so its weight in the filled states and at the Fermi level can be too high.", "These states are calculated without spin–orbit coupling, which would split Sn 5p."], "structure": {"cell": {"a": 9.806, "b": 5.701, "c": 14.39, "beta": 102.86}, "sites": [["Sc", "8f", 0.111, 0.0841, 0.084], ["Sc", "8f", 0.2226, 0.0828, 0.416], ["Nb", "8f", 0.0552, 0.4202, 0.9231], ["Sn", "4e", 0, 0.8982, 0.25], ["Sn", "8f", 0.1587, 0.4229, 0.2502], ["N", "4c", 0.25, 0.25, 0], ["N", "8f", 0.0862, 0.2416, 0.5001]], "relaxed_in": "r²SCAN", "starting_structure": "a calculated one from the Open Quantum Materials Database"}, "values": {"filled_shells": {"Sc 3d": {"electrons_per_atom": 1.8, "centre_eV": -3.06, "lower_mark_eV": -6.1, "upper_mark_eV": -0.6}, "Nb 4d": {"electrons_per_atom": 4.0, "centre_eV": -2.92, "lower_mark_eV": -6.0, "upper_mark_eV": -0.6}, "Sn 5s": {"electrons_per_atom": 1.4, "centre_eV": -7.83, "lower_mark_eV": -10.5, "upper_mark_eV": -3.7}, "Sn 5p": {"electrons_per_atom": 2.8, "centre_eV": -3.35, "lower_mark_eV": -7.6, "upper_mark_eV": -1.3}, "N 2p": {"electrons_per_atom": 4.1, "centre_eV": -5.16, "lower_mark_eV": -6.1, "upper_mark_eV": -3.9}}, "states_at_the_fermi_level_per_eV_per_atom": 0.37, "mean_states_per_eV_per_atom_in_ranges_from_the_fermi_level": {"−1.5 to 0 eV": 0.32, "−0.3 to 0 eV": 0.3, "0 to 0.3 eV": 0.45, "0 to 1.5 eV": 0.55}, "shares_at_the_fermi_level_percent": {"Sc 3d": 38, "Nb 4d": 37, "Sn 5p": 15, "N 2p": 5, "Sn 5s": 2, "the rest": 4}, "states_at_the_fermi_level_per_eV_per_atom_of_its_element": {"Sc 3d": 0.42, "Nb 4d": 0.81, "Sn 5s": 0.023, "Sn 5p": 0.22, "N 2p": 0.074}}, "ground_state": {"method": "r²SCAN", "program": "our DFT code", "energy_above_hull_meV_per_atom": 93, "magnetic_order": "none"}, "notes_on_the_results": {"notes": ["Within 1.5 eV of the Fermi level the density of states, per eV and atom and averaged over about 0.1 eV, is highest (0.76) at the upper end of that range. Within 1.5 eV of the Fermi level it is lowest (0.24) at −0.70 eV."]}, "run_times": {"this_property": ["Our DFT code, r²SCAN single point with density of states (24 atoms, 147 k-points, 980-point k-mesh for the density of states): 2.4 min on 16 vCPUs (Intel Xeon)."]}}